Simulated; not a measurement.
{"formula": "In7Ga2Bi2", "space_group": "C2/m", "property": "Bader charges", "method": {"name": "r²SCAN, with Bader's analysis of the density", "program": "our DFT code", "known_error": "In our tests on over 100 crystals, our DFT code's and VASP's mean charges of an element differed by 0.01 e in the median, and by about 0.3 e at most, in perchlorates, where our DFT code's match a calculation with all the electrons."}, "notes": ["Sites are numbered by element in the order of the structure's list, and are given only where an element's atoms differ by 0.05 e or more.", "A Bader charge is not an oxidation state: in a salt it's usually smaller, and in an alloy it also counts how the atoms share the space.", "Our own script averages the atoms' charges, and gives any maximum of the density on a bond between two like atoms of a non-metal or metalloid to those atoms.", "Electrons between the atoms, as in an electride, count as an atom's unless the density has a maximum there.", "The values leave out spin–orbit coupling."], "structure": {"cell": {"a": 7.032, "b": 8.962, "c": 9.298, "beta": 97.28}, "sites": [["In", "2a", 0, 0, 0], ["In", "4i", 0.2339, 0, 0.7303], ["In", "8j", 0.1103, 0.3188, 0.8592], ["Ga", "4i", 0.1887, 0, 0.3594], ["Bi", "4h", 0, 0.2692, 0.5]], "relaxed_in": "r²SCAN", "starting_structure": "a calculated one from the Alexandria database"}, "values": {"mean_charges_e": {"In": 0.05, "Ga": -0.06, "Bi": -0.12}, "charges_of_unlike_sites_e": {"In1": -0.02, "In2": 0.08, "In3": 0.06}, "mean_basin_volumes_Å3": {"In": 26.3, "Ga": 21.9, "Bi": 31.3}}, "ground_state": {"method": "r²SCAN", "program": "our DFT code", "energy_above_hull_meV_per_atom": 113, "magnetic_order": "none"}, "run_times": {"this_property": ["Our DFT code, r²SCAN single point with Bader charges (11 atoms, 336 k-points): 19 s on 16 vCPUs (AMD EPYC)."]}}